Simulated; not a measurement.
{"formula": "Ag4Zn3Al2", "space_group": "P-1", "property": "Bader charges", "method": {"name": "r²SCAN, with Bader's analysis of the density", "program": "our DFT code", "known_error": "In our tests on over 100 crystals, our DFT code's and VASP's mean charges of an element differed by 0.01 e in the median, and by about 0.3 e at most, in perchlorates, where our DFT code's match a calculation with all the electrons."}, "notes": ["Sites are numbered by element in the order of the structure's list, and are given only where an element's atoms differ by 0.05 e or more.", "A Bader charge is not an oxidation state: in a salt it's usually smaller, and in an alloy it also counts how the atoms share the space.", "Our own script averages the atoms' charges, and gives any maximum of the density on a bond between two like atoms of a non-metal or metalloid to those atoms.", "Electrons between the atoms, as in an electride, count as an atom's unless the density has a maximum there."], "values": {"mean_charges_e": {"Ag": -0.5, "Zn": 0.06, "Al": 0.92}, "charges_of_unlike_sites_e": {"Ag1": -0.6, "Ag2": -0.4, "Zn1": 0.15, "Zn2": 0.01}, "mean_basin_volumes_Å3": {"Ag": 18.6, "Zn": 14.3, "Al": 11.9}}, "structure": {"cell": {"a": 4.895, "b": 4.937, "c": 6.978, "alpha": 82.3, "beta": 75.71, "gamma": 59.78}, "sites": [["Ag", "2i", 0.1369, 0.3072, 0.6588], ["Ag", "2i", 0.3396, 0.3295, 0.0039], ["Zn", "1a", 0, 0, 0], ["Zn", "2i", 0.208, 0.0049, 0.3327], ["Al", "2i", 0.4447, 0.6577, 0.6716]], "relaxed_in": "r²SCAN", "starting_structure": "a calculated one from the Alexandria database"}, "ground_state": {"method": "r²SCAN", "program": "our DFT code", "energy_above_hull_meV_per_atom": 12, "magnetic_order": "none"}, "run_times": {"this_property": ["Our DFT code, r²SCAN single point with Bader charges (9 atoms, 700 k-points): 23 s on 16 vCPUs (AMD EPYC)."]}}